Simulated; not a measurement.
{"formula": "RhGaAl2", "space_group": "Cmcm", "property": "electric field gradients and quadrupole couplings", "method": {"name": "r²SCAN", "program": "dft", "known_error": "In our tests on 74 crystals, 83 quadrupole couplings of various elements lay typically 10% from the measured ones, and within 25% four times in five, though small ones can be far off."}, "notes": ["The gradients are for atoms at rest. Vzz is the tensor's principal value of largest size. A coupling is the size of eQVzz/h, for the isotope's tabulated quadrupole moment Q (Stone, IAEA, INDC(NDS)-0833, 2021)."], "caution": "Some of these results are doubtful; see the notes after them.", "structure": {"cell": {"a": 3.103, "b": 9.423, "c": 8.268}, "sites": [["Rh", "4c", 0, 0.2406, 0.25], ["Ga", "4c", 0, 0.9621, 0.25], ["Al", "8f", 0, 0.3638, 0.5372]], "relaxed_in": "r²SCAN", "starting_structure": "a calculated one from the Alexandria database"}, "values": {"sites": {"Rh": {"Vzz_1e21_V_per_m2": 3.37, "asymmetry": 0.97}, "Ga": {"Vzz_1e21_V_per_m2": -9.87, "asymmetry": 0.27, "isotope": "69Ga", "quadrupole_coupling_size_MHz": 40.8, "highest_NQR_line_MHz": 20.7}, "Al": {"Vzz_1e21_V_per_m2": -1.62, "asymmetry": 0.99, "isotope": "27Al", "quadrupole_coupling_size_MHz": 5.76, "highest_NQR_line_MHz": 1.52}}}, "ground_state": {"method": "r²SCAN", "program": "dft", "energy_above_hull_meV_per_atom": 81, "magnetic_order": "none"}, "notes_on_the_results": {"notes": ["By Löwdin's projections, Al's p orbital along the axis of Vzz holds 0.76 electrons, and the two across it 0.67 each on average. These counts move charge from anions to cations, so they compare only between sites with like neighbours, and to about 0.03 electron. In our tests an imbalance of under 0.2 electron followed the gradient poorly.", "At Rh and Ga, a coarser mesh of k-points may change the gradient by up to a quarter, or by 0.04 × 10²¹ V/m² where it is small.", "Where the asymmetry is near 1, Vzz's sign and axis say little."]}, "run_times": {"this_property": ["r²SCAN single point with electric field gradients, 2 runs (8 atoms): 10 s (1,500 k-points) and 19 s (3,402 k-points) on 16 vCPUs (AMD EPYC).", "r²SCAN single point (8 atoms, 800 k-points): 23 s on 4 vCPUs (AMD EPYC).", "Together these used 9.3 vCPU-minutes."]}}